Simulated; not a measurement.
{"formula": "Ti5MnFe4", "space_group": "P4/mmm", "property": "magnetic ground state among collinear orders", "method": {"name": "r²SCAN", "program": "dft", "known_error": "On metals of V to Ni other than oxides and halides in our tests, it told rightly whether a magnet has a net moment or is an antiferromagnet in 82 of 96, made strong magnets' net moments 14% too large on average, and gave moments to 13 of 22 that have no magnetic order. Its competing phases and elements may have used any of our builds. Put on one zero, their energies agreed within 0.13 meV per atom in nine of ten, but about one magnetic run in fifty ended in another state."}, "notes": ["The moments are spins alone, and a site's is that within a sphere whose radius is about 0.4 of its atom's shortest bond.", "A label such as Ti2 counts that element's sites, in the structure's order.", "Moments that are too large can reverse the polarisation's sign, as they do in iron.", "r²SCAN puts the magnetic metals Cr, Fe and Co too low in energy beside many of their compounds, so one that has been made can seem unstable, most of all where that element is among its competing phases.", "In our tests r²SCAN made most magnetic metals' net moments too large, a few by over half. A weak moment can be several times too large, and even a large one may not be real."], "caution": "Some of these results are doubtful; see the notes after them.", "values": {"magnetic_order": "ferromagnetic", "kind_of_order_is_decided_in_this_method": false, "net_moment_μB_per_formula_unit": 0.43, "magnetisation_T": 0.039, "site_moments_μB": {"Ti2": -0.06, "Ti3": -0.29, "Mn": 1.09, "Fe2": 0.16}, "spin_polarisation_at_fermi_level_percent": -40, "list_of_orders": [{"order": "spins opposed in all of the Mn–Mn pairs at 14.76 Å", "energy_meV_per_magnetic_atom": -1.1}, {"order": "parallel spins", "energy_meV_per_magnetic_atom": 0}, {"order": "no moments", "energy_meV_per_magnetic_atom": 41}]}, "structure": {"cell": {"a": 2.942, "c": 14.763}, "sites": [["Ti", "1a", 0, 0, 0], ["Ti", "2g", 0, 0, 0.1996], ["Ti", "2g", 0, 0, 0.3992], ["Mn", "1d", 0.5, 0.5, 0.5], ["Fe", "2h", 0.5, 0.5, 0.099], ["Fe", "2h", 0.5, 0.5, 0.297]], "relaxed_in": "r²SCAN", "starting_structure": "a calculated one from the Open Quantum Materials Database"}, "ground_state": {"method": "r²SCAN", "program": "dft", "energy_above_hull_meV_per_atom": 7}, "notes_on_the_results": {"notes": ["By their coarse meshes of k-points, the list's energies can be several meV off.", "The polarisation is averaged over about 0.1 eV, and is negative since it favours the minority spin.", "The magnetic order is undecided, since the lowest states are too close to rank with confidence. One of them has opposed spins and no net moment, and the values are for another. The opposed moments on Ti are too small to count in the order's name, and over 0.5 μB they would make it ferrimagnetic.", "No state is clearly lower than this one, of those found from 18 collinear starts. The list's distances and energies, per Mn, are from rougher runs with fewer k-points, on the structure relaxed from parallel spins. With the full k-points, and relaxed only where that promised a gain, the best other state lies 0.9 meV per Mn lower. That is so slight that parallel spins are shown by convention."]}}